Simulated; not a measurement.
{"formula": "Tb4HfAl15", "space_group": "R-3m", "property": "barrier to an atom's migration", "of": {"atom": "Al", "mechanism": "vacancy", "path": "the easiest"}, "method": {"name": "r²SCAN in a supercell, on paths from nudged elastic bands in the learned potential PET-OMat", "program": "Our DFT code, with UPET 0.3.1 and ASE 3.30 for the paths", "known_error": "For vacancies in eight pure metals in our tests, plain r²SCAN missed measured barriers by 0.12 eV on average."}, "notes": ["The barrier is the least energy, above the lowest form of one isolated vacancy, at which the hops that were found join into an endless path. The energy to make the vacancy, its binding to other defects, and zero-point motion are left out.", "The supercell has 80 atoms and repeats every 12.0 Å, with the crystal's lattice held. The vacancy is neutral, since the crystal is a metal.", "The potential's own figures and the size corrections come from structures that the learned potential PET-OMat relaxed and DFT didn't. The potential was trained on PBE.", "Each energy has its own size correction, for the strain between the defect and its periodic copies, which the potential finds in a cell of 320 atoms.", "An element's sites are numbered in the order in which the structure lists them.", "The search follows a limited number of forms and hops, and can miss a lower path.", "Fixed settings of the search for hops, unless a run says otherwise: BFGS relaxes the defect's forms to 0.015 eV/Å or for 150 steps, whichever comes first. Each hop is first relaxed halfway along, in up to 5 of the roomiest ways past the atoms in between. Only hops that may bear on a barrier, and a few more, get a band, by one of those ways. Another way gets one only if its middle lies below that band's top, so a lower way can be missed. A band starts with 5 to 9 images between its ends, and has springs of 1 eV/Å² and the improved tangent. FIRE moves it to 0.3 eV/Å or for 25 steps, and then, with its top image climbing and looser limits for the others, to 0.04 eV/Å or for 80 steps. A band that passes a resting place is split there. A top image that hasn't settled is then moved on its own, by BFGS. A hop is given up if its ends relax to other places, if over 0.12 eV/Å is left on its top image, or if an atom jumps over 2.2 Å between images. In a larger cell BFGS relaxes each form and saddle to 0.01 eV/Å or for 110 steps, with a saddle kept from moving along its unstable mode, or along its band if none is found. It counts as lost there if its fastest atom's distance to one of its 4 nearest neighbours changes by over 0.3 Å. Any band still running 120 minutes into the search is stopped, and so is any relaxation at 180 minutes.", "Fixed settings of the denser bands in PET-OMat: up to 12 hops that still have no saddle, and may decide the easiest path or the barrier that was asked for, get such bands from two starts, and keep the lower. Those have 7 to 35 images between their ends, whatever number the run has set, and springs of 5 eV/Å². FIRE moves them whole for up to 250 steps, and only then do their top images climb, by BFGS. They are given up 220 minutes into the search, and in this potential the search's other two limits on time are 180 minutes longer than usual.", "Fixed settings of DFT's correction of a hop: it takes up to 10 quasi-Newton steps, which start from the potential's force constants and move no atom over 0.2 Å. They end once the next is predicted to change the energy by under 0.02 eV, or 0.06 after the last that is allowed, and that change is added. A saddle whose first forces reach 0.15 eV/Å (rms) is also tested by a step off it, if any step is left.", "The values leave out spin–orbit coupling.", "The remaining notes are on the crystal's structure and ground state.", "Tb is calculated as trivalent, with its 4f electrons held in the core, so their moment and levels are left out. Its PAW file is pslibrary's, regenerated with an added f projector that was set by agreement with VASP.", "The ground state's values with spin–orbit coupling are our DFT code's without it, plus the changes that VASP finds in r²SCAN, since our DFT code can't add it with our PAW files that hold 4f electrons in the core."], "caution": "Some of these results are doubtful; see the notes after them.", "values": {"barrier_eV": 0.56, "path_crosses_the_crystal": "in the ab plane", "hops_calculated_in_DFT": [{"between": "Al3 and Al3", "length_Å": 2.96, "saddle_above_the_lowest_form_eV": 0.5}, {"between": "Al3 and Al3", "length_Å": 2.97, "direction": "along a", "saddle_above_the_lowest_form_eV": 0.56}], "energy_above_the_lowest_form_eV": {"Al3": 0.0, "Al2": 0.02, "Al1": 0.08}, "neighbours_of_the_moving_atom": {"at_the_limiting_saddle": "4 Al at 2.55 to 2.81 Å and 2 Tb at 3.00 to 3.07 Å", "nearest_other_atom_there": "Tb at 3.65 Å", "nearest_Al_there_had_they_not_moved": "2.20 to 2.73 Å", "nearest_Al_when_it_is_on_its_lattice_site": "8 at 2.96 to 3.04 Å"}, "size_correction_in_the_barrier_eV": 0.0, "by_the_learned_potential_alone": {"barrier_eV": 0.66, "energies_along_the_limiting_hop_without_size_correction_eV": [0.03, 0.26, 0.56, 0.65, 0.55, 0.26, 0.04], "limiting_hop_bows_by_Å": 0.7}}, "structure": {"cell": {"a": 6.01, "c": 35.789}, "sites": [["Tb", "6c", 0, 0, 0.131], ["Tb", "6c", 0, 0, 0.3997], ["Hf", "3a", 0, 0, 0], ["Al", "9e", 0.5, 0, 0], ["Al", "18h", 0.1523, 0.8477, 0.7309], ["Al", "18h", 0.1648, 0.8352, 0.2]], "relaxed_in": "r²SCAN", "starting_structure": "a calculated one from the Materials Project"}, "ground_state": {"method": "r²SCAN", "program": "our DFT code", "energy_above_hull_meV_per_atom": 38, "magnetic_order_without_4f_moments": "none"}, "notes_on_the_results": {"notes": ["As the potential relaxes it, without DFT, the vacancy is lowest at Al2. It is 0.04 eV higher at Al3 and 0.05 eV higher at Al1.", "The potential's figures are counted from its own lowest form, which it puts 0.04 eV below the one that is lowest in r²SCAN.", "For the lowest vacancy and 1 of the other forms, DFT's energy is that of a structure which the potential relaxed and DFT didn't, since DFT's forces on it were already small. Only hops between Al's own sites were tried, though in an alloy a path through another element's may be lower.", "On the potential's vacancy and saddle, r²SCAN found forces of 0.06 eV/Å (rms). Relaxing the saddle in r²SCAN moved atoms by up to 0.06 Å. That took 1 step for the saddle.", "Of 13 candidate hops, the potential has a finished band for 9. With no correction for the cell's size, it has the limiting hop's top at 0.65 eV. The lowest hops that this calculation left to the potential are one from Al2 to Al2, of 2.75 Å along a, with its top at 0.61 eV; one from Al3 to Al3, of 3.04 Å along a, at 0.65 eV; one from Al3 to Al3, of 4.24 Å, at 0.71 eV. Those with no finished band include one from Al2 to Al2, of 3.26 Å along a, whose roughly relaxed middle lies at 1.51 eV.", "Joining hops into one network in all three directions takes 0.91 eV, by a calculation that rests partly on structures which only the potential relaxed.", "In the supercell the potential has 0.65 eV for the saddle that limits its own easiest path, and on the same structures, with no atom moved, a second potential, MACE-MPA-0, has 0.66 eV."]}, "run_times": {"this_property": ["The learned potential PET-OMat, relaxations and nudged elastic bands for a vacancy's hops, then single points of the smaller cell in MACE-MPA-0 (79 atoms, at least 9 paths, minima and saddles relaxed again with 319 atoms): 4.6 min on 16 vCPUs (AMD EPYC).", "The learned potential PET-OMat, finite-difference Hessian to precondition DFT's steps, 5 runs (79 atoms): 40 to 49 s each on 4 vCPUs (AMD EPYC), summing to 3.8 min.", "Our DFT code, r²SCAN single point, 8 runs (79 atoms, 50 k-points): 61 s to 2.3 min each on 16 vCPUs, summing to 14 min.", "Together these used 5.1 vCPU-hours."]}}